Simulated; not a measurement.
{"formula": "KLaTiO4", "space_group": "P4/nmm", "property": "electronic permittivity and Born charges", "method": {"name": "HSE06 perturbation theory, with the ions held, on the structure from r²SCAN", "program": "dft", "known_error": "In our tests of HSE06 on 19 crystals without moments, the electronic permittivity was typically 2% from the measured one, and at worst 35% too low."}, "notes": ["The indices and the reflectance, at normal incidence, hold well below the gap and above the vibrations, and the polarisability is by Clausius and Mossotti's relation. A single permittivity is a mean over directions, and the single index and the reflectance follow from the mean electronic permittivity. The principal indices are listed lowest first, and the birefringence is their spread.", "Tensors have x along a and y in the plane of a and b, and a Born tensor is that of the atom at its site's listed position, with a row for each direction of the field. An element's sites are numbered in the structure's order.", "The structure's stability wasn't tested in HSE06.", "The remaining notes are on the crystal's structure and ground state.", "The gap in r²SCAN is typically 20 to 30% too narrow, by our tests."], "structure": {"origin_choice": 2, "cell": {"a": 3.834, "c": 13.51}, "sites": [["K", "2c", 0.25, 0.25, 0.0928], ["La", "2c", 0.25, 0.25, 0.3947], ["Ti", "2c", 0.25, 0.25, 0.7592], ["O", "2c", 0.25, 0.25, 0.5688], ["O", "2c", 0.25, 0.25, 0.888], ["O", "4f", 0.75, 0.25, 0.2718]], "relaxed_in": "r²SCAN", "starting_structure": "a measured one from the Crystallography Open Database"}, "values": {"electronic_permittivity": 3.9, "refractive_index": 1.97, "principal_refractive_indices": [1.926, 1.998, 1.998], "birefringence": 0.072, "reflectance_below_the_gap": 0.107, "electronic_polarisability_Å3_per_formula_unit": 11.7, "electronic_permittivity_tensor": [[3.99, 0, 0], [0, 3.99, 0], [0, 0, 3.71]], "born_charges_e": [{"site": "K", "mean": 1.29, "tensor": [[1.15, 0, 0], [0, 1.15, 0], [0, 0, 1.55]]}, {"site": "La", "mean": 3.69, "tensor": [[3.76, 0, 0], [0, 3.76, 0], [0, 0, 3.56]]}, {"site": "Ti", "mean": 4.89, "tensor": [[5.37, 0, 0], [0, 5.37, 0], [0, 0, 3.91]]}, {"site": "O1", "mean": -2.47, "tensor": [[-2.43, 0, 0], [0, -2.43, 0], [0, 0, -2.55]]}, {"site": "O2", "mean": -2.03, "tensor": [[-1.31, 0, 0], [0, -1.31, 0], [0, 0, -3.46]]}, {"site": "O3", "mean": -2.68, "tensor": [[-2.11, 0, 0], [0, -4.44, 0], [0, 0, -1.5]]}]}, "ground_state": {"method": "r²SCAN", "program": "dft", "energy_above_hull_meV_per_atom": 0, "magnetic_order": "none"}, "run_times": {"this_property": ["HSE06 single point (14 atoms, 16 k-points): 8 s on 16 vCPUs (AMD EPYC).", "HSE06 DFPT permittivity and Born charges with their ground state (14 atoms, 16 k-points, further k-points of its own for the field's response): 31 s on 16 vCPUs (AMD EPYC).", "Together these used 10 vCPU-minutes."]}}